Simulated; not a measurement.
{"formula": "Ca2CuTcO6", "space_group": "P2_1/c", "property": "electric field gradients and quadrupole couplings", "method": {"name": "r²SCAN+U (U = 3 eV on Cu)", "program": "dft", "known_error": "In our tests on 74 crystals, none a known magnet or with a U, 83 quadrupole couplings lay typically 10% from the measured ones, but small ones can be far off, and in four salts with nearly degenerate d orbitals Fe's Mössbauer splittings were mostly 1.6 to 3 times too large."}, "notes": ["The gradients are for atoms at rest. Vzz is the tensor's principal value of largest size. A coupling is the size of eQVzz/h, for the isotope's tabulated quadrupole moment Q (Stone, IAEA, INDC(NDS)-0833, 2021). A site's number counts its element's sites in the structure's order.", "The gradients are those of the magnetic state, whose order, uneven filling of the orbitals or slight distortion can give a site a gradient or an asymmetry that the structure's symmetry forbids. Where it makes a site's atoms differ, the largest is given. An NQR line leaves out the hyperfine field of that order, which would split it.", "The remaining notes are on the crystal's structure and ground state.", "r²SCAN+U can choose the wrong magnetic order, or give one to a crystal that really has none."], "caution": "Some of these results are doubtful; see the notes after them.", "structure": {"cell": {"a": 5.377, "b": 5.731, "c": 9.199, "beta": 126.11}, "sites": [["Ca", "4e", 0.2425, 0.0663, 0.7522], ["Cu", "2a", 0, 0, 0], ["Tc", "2d", 0.5, 0, 0.5], ["O", "4e", 0.171, 0.1727, 0.4546], ["O", "4e", 0.266, 0.7129, 0.4469], ["O", "4e", 0.3449, 0.0364, 0.25]], "relaxed_in": "r²SCAN+U (U = 3 eV on Cu)", "starting_structure": "a calculated one from the Alexandria database"}, "values": {"sites": {"Ca": {"Vzz_1e21_V_per_m2": -2.43, "asymmetry": 0.72, "isotope": "43Ca", "quadrupole_coupling_size_MHz": 2.4, "highest_NQR_line_MHz": 0.485}, "Cu": {"Vzz_1e21_V_per_m2": 14.3, "asymmetry": 0.92, "Vzz_axis": "towards a neighbouring O", "isotope": "63Cu", "quadrupole_coupling_size_MHz": 76.2, "highest_NQR_line_MHz": 43.2}, "Tc": {"Vzz_1e21_V_per_m2": 2.64, "asymmetry": 0.99, "isotope": "99Tc", "quadrupole_coupling_size_MHz": 8.24, "highest_NQR_line_MHz": 1.26}, "O1": {"Vzz_1e21_V_per_m2": -1.48, "asymmetry": 0.7, "isotope": "17O", "quadrupole_coupling_size_MHz": 0.915, "highest_NQR_line_MHz": 0.254}, "O2": {"Vzz_1e21_V_per_m2": 5.74, "asymmetry": 0.48, "isotope": "17O", "quadrupole_coupling_size_MHz": 3.56, "highest_NQR_line_MHz": 1.02}, "O3": {"Vzz_1e21_V_per_m2": 6.61, "asymmetry": 0.22, "isotope": "17O", "quadrupole_coupling_size_MHz": 4.09, "highest_NQR_line_MHz": 1.22}}}, "ground_state": {"method": "r²SCAN+U", "program": "dft", "energy_above_hull_meV_per_atom": 26, "magnetic_order": "ferrimagnetic"}, "notes_on_the_results": {"notes": ["By Löwdin's projections, Cu's d orbitals hold 9.31 electrons, and dxy + dx²−y² − (dxz + dyz)/2 − dz² is +0.53, with z along the axis of Vzz. These counts move charge from anions to cations, so they compare only between sites with like neighbours, and to about 0.03 electron. A positive imbalance makes Vzz more positive, but uneven p orbitals, which aren't counted, often outweigh it.", "Where the asymmetry is near 1, Vzz's sign and axis say little.", "The remaining notes are on the crystal's structure and ground state.", "The electrons with a U may settle in several states, and this is the lowest that a search found in this cell.", "The crystal has moments on Tc, which has no U, and in our tests on such compounds so narrow a gap in r²SCAN+U was typically a seventh of HSE06's."]}, "run_times": {"this_property": ["r²SCAN+U single point with electric field gradients (20 atoms, 192 k-points, spin-polarised): 45 s on 16 vCPUs (Intel Xeon).", "r²SCAN+U single point (20 atoms, 192 k-points, spin-polarised): 67 s on 16 vCPUs (Intel Xeon).", "Together these used 30 vCPU-minutes."]}}